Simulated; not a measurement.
{"formula": "Ba2Ce3Se8", "space_group": "C2/m", "property": "spin–orbit splittings at the band edges", "method": {"name": "r²SCAN with spin–orbit coupling", "program": "dft", "known_error": "In our tests on 11 semiconductors with no atom heavier than tellurium, r²SCAN's split-off energies were typically 5% under the measured ones (in Carrier and Wei, arXiv:cond-mat/0403409), while its gaps are usually too narrow, and its spin splittings have had only one test against measurement (Sakano et al., arXiv:1205.3005)."}, "notes": ["The bands, and so the gap, were made self-consistent with spin–orbit coupling, with no atom moved.", "The crystal has an inversion, which with time reversal keeps every level twofold, so no band's spins are split.", "Coordinates of k are in the reciprocal axes of the conventional cell.", "The remaining notes are on the crystal's structure and ground state.", "r²SCAN leaves the 4f electron of trivalent Ce at the Fermi level, which can make an insulator a metal. A partly filled 4f shell has several states in r²SCAN, and a calculation can end in one that is up to 0.1 eV per atom above the lowest."], "caution": "The crystal's structure or ground state is in some doubt; see the notes after the results.", "values": {"r²SCAN_gap_without_the_coupling_eV": 1.09, "r²SCAN_gap_with_the_coupling_eV": 1.0, "valence_top_at": "near k = (0.03, 0.47, −0.5)", "conduction_bottom_at": "Γ", "valence_spin_splitting_meV": 0, "valence_spin_splitting_coefficient_α_eV_Å": 0, "conduction_spin_splitting_meV": 0, "conduction_spin_splitting_coefficient_α_eV_Å": 0}, "structure": {"cell": {"a": 15.254, "b": 8.614, "c": 7.304, "beta": 109.59}, "sites": [["Ba", "4i", 0.273, 0, 0.8377], ["Ce", "2a", 0, 0, 0], ["Ce", "4h", 0, 0.2576, 0.5], ["Se", "4i", 0.1048, 0, 0.408], ["Se", "4i", 0.3831, 0, 0.5274], ["Se", "8j", 0.1095, 0.2246, 0.8974]], "relaxed_in": "r²SCAN+rVV10", "starting_structure": "a calculated one from the Alexandria database"}, "ground_state": {"method": "r²SCAN+rVV10", "program": "dft", "energy_above_hull_meV_per_atom": 114, "magnetic_order": "none"}, "notes_on_the_results": {"notes": ["Without the coupling, neither edge is a threefold level that lies clear of the other bands, so no split-off energy is given.", "The remaining notes are on the crystal's structure and ground state.", "At its size, the gap in r²SCAN+rVV10 is typically 20 to 40% too narrow, by our tests, and can be under half the real one.", "Its Ce comes out tetravalent, with no moment, which is doubtful in a compound without N, O, F or Cl: in our tests Ce was trivalent in all 30 such compounds that had a gap and a measured structure, though most of their formulas ask for that. So the real crystal, if it exists, may have moments on Ce, and then a narrower gap or none, whatever the method's usual error."]}, "run_times": {"this_property": ["r²SCAN single point (13 atoms, 24 k-points): 19 s on 4 vCPUs (Intel Xeon).", "r²SCAN single point (13 atoms, 100 k-points): 16 s on 16 vCPUs (Intel Xeon).", "r²SCAN single point with band energies, 3 runs (13 atoms, 24 k-points): from 13 s (bands at 34 k-points) to 22 s (bands at 55 k-points) on 16 vCPUs (Intel Xeon), summing to 57 s.", "r²SCAN+SOC single point with band energies (13 atoms, 24 k-points, with a search for the band edges over many further k-points): 39 s on 16 vCPUs (Intel Xeon).", "Together these used 31 vCPU-minutes."]}}